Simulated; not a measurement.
{"formula": "Sm3(BO3)S3", "space_group": "P-1", "property": "infrared spectrum", "method": {"name": "r²SCAN, from the harmonic vibrations at Γ and the Born charges", "program": "our DFT code", "known_error": "In our tests of r²SCAN on 200 measured infrared and Raman lines of 41 crystals, half of the frequencies were within 1.6% and nine in ten within 7%, soft ones worst, but no intensity was compared with a measurement; none of those tests used our PAW files with 4f in the core."}, "notes": ["By symmetry, the optical modes are 30Ag, seen in Raman spectra alone; and 27Au, seen in infrared spectra alone.", "Only a few kinds of bond are examined in naming a mode's motion, so it may also stretch others.", "The lines are at their harmonic, transverse frequencies. Stability away from Γ wasn't calculated. Intensities are areas, averaged over directions and for a mole of the formula as it's written. A relative one has the largest as 100, and is null where symmetry forbids the line. Only the main shares of the kinetic energy are given.", "The remaining notes are on the crystal's structure and ground state.", "Sm is calculated as trivalent, with its 4f electrons held in the core, so their moment and levels are left out. Its PAW file is pslibrary's, regenerated with an added f projector that was set by agreement with VASP.", "Sm's empty 4f level may really lie below the conduction band, and narrow the gap.", "The gap in r²SCAN is typically 20 to 30% too narrow, by our tests."], "values": {"infrared_active_lines": 27, "strongest_line_cm-1": 1299, "its_intensity_km_per_mol": 1857, "total_intensity_km_per_mol": 7645, "highest_polar_longitudinal_frequency_cm-1": 1339, "lines": [{"frequency_cm-1": 67, "symmetry": "Au", "relative_intensity": 0, "raman_active": false, "kinetic_energy": "Sm 82%"}, {"frequency_cm-1": 68, "symmetry": "Ag", "relative_intensity": null, "raman_active": true, "kinetic_energy": "Sm 92%"}, {"frequency_cm-1": 73, "symmetry": "Ag", "relative_intensity": null, "raman_active": true, "kinetic_energy": "Sm 93%"}, {"frequency_cm-1": 76, "symmetry": "Au", "relative_intensity": 0, "raman_active": false, "kinetic_energy": "Sm 83%"}, {"frequency_cm-1": 84, "symmetry": "Ag", "relative_intensity": null, "raman_active": true, "kinetic_energy": "Sm 94%"}, {"frequency_cm-1": 85, "symmetry": "Au", "relative_intensity": 1, "raman_active": false, "kinetic_energy": "Sm 97%"}, {"frequency_cm-1": 87, "symmetry": "Ag", "relative_intensity": null, "raman_active": true, "kinetic_energy": "Sm 94%"}, {"frequency_cm-1": 93, "symmetry": "Ag", "relative_intensity": null, "raman_active": true, "kinetic_energy": "Sm 88%"}, {"frequency_cm-1": 99, "symmetry": "Au", "relative_intensity": 0, "raman_active": false, "kinetic_energy": "Sm 96%"}, {"frequency_cm-1": 111, "symmetry": "Ag", "relative_intensity": null, "raman_active": true, "kinetic_energy": "Sm 95%"}, {"frequency_cm-1": 121, "symmetry": "Au", "relative_intensity": 5, "raman_active": false, "kinetic_energy": "O 71%, Sm 17%"}, {"frequency_cm-1": 122, "symmetry": "Ag", "relative_intensity": null, "raman_active": true, "kinetic_energy": "Sm 88%"}, {"frequency_cm-1": 134, "symmetry": "Ag", "relative_intensity": null, "raman_active": true, "kinetic_energy": "Sm 89%"}, {"frequency_cm-1": 144, "symmetry": "Au", "relative_intensity": 1, "raman_active": false, "kinetic_energy": "Sm 75%, S 21%"}, {"frequency_cm-1": 166, "symmetry": "Au", "relative_intensity": 8, "raman_active": false, "kinetic_energy": "Sm 77%, S 17%"}, {"frequency_cm-1": 170, "symmetry": "Ag", "relative_intensity": null, "raman_active": true, "kinetic_energy": "Sm 87%"}, {"frequency_cm-1": 172, "symmetry": "Au", "relative_intensity": 18, "raman_active": false, "kinetic_energy": "S 80%, Sm 16%"}, {"frequency_cm-1": 177, "symmetry": "Ag", "relative_intensity": null, "raman_active": true, "kinetic_energy": "S 90%"}, {"frequency_cm-1": 193, "symmetry": "Au", "relative_intensity": 30, "raman_active": false, "kinetic_energy": "S 62%, Sm 31%"}, {"frequency_cm-1": 202, "symmetry": "Au", "relative_intensity": 28, "raman_active": false, "kinetic_energy": "S 70%, Sm 22%"}, {"frequency_cm-1": 204, "symmetry": "Au", "relative_intensity": 21, "raman_active": false, "kinetic_energy": "S 81%"}, {"frequency_cm-1": 204, "symmetry": "Ag", "relative_intensity": null, "raman_active": true, "kinetic_energy": "S 71%, O 18%"}, {"frequency_cm-1": 211, "symmetry": "Au", "relative_intensity": 9, "raman_active": false, "kinetic_energy": "S 58%, O 30%"}, {"frequency_cm-1": 211, "symmetry": "Ag", "relative_intensity": null, "raman_active": true, "kinetic_energy": "S 49%, O 41%"}, {"frequency_cm-1": 220, "symmetry": "Ag", "relative_intensity": null, "raman_active": true, "kinetic_energy": "S 62%, O 31%"}, {"frequency_cm-1": 222, "symmetry": "Au", "relative_intensity": 48, "raman_active": false, "kinetic_energy": "S 40%, O 34%, Sm 22%"}, {"frequency_cm-1": 236, "symmetry": "Ag", "relative_intensity": null, "raman_active": true, "kinetic_energy": "S 56%, O 28%"}, {"frequency_cm-1": 238, "symmetry": "Ag", "relative_intensity": null, "raman_active": true, "kinetic_energy": "O 51%, S 37%"}, {"frequency_cm-1": 242, "symmetry": "Au", "relative_intensity": 8, "raman_active": false, "kinetic_energy": "S 82%"}, {"frequency_cm-1": 244, "symmetry": "Ag", "relative_intensity": null, "raman_active": true, "kinetic_energy": "S 86%"}, {"frequency_cm-1": 249, "symmetry": "Au", "relative_intensity": 3, "raman_active": false, "kinetic_energy": "S 62%, O 30%"}, {"frequency_cm-1": 254, "symmetry": "Ag", "relative_intensity": null, "raman_active": true, "kinetic_energy": "S 93%"}, {"frequency_cm-1": 261, "symmetry": "Ag", "relative_intensity": null, "raman_active": true, "kinetic_energy": "S 73%, O 18%"}, {"frequency_cm-1": 268, "symmetry": "Au", "relative_intensity": 6, "raman_active": false, "kinetic_energy": "S 70%, O 24%"}, {"frequency_cm-1": 270, "symmetry": "Ag", "relative_intensity": null, "raman_active": true, "kinetic_energy": "S 58%, O 36%"}, {"frequency_cm-1": 274, "symmetry": "Ag", "relative_intensity": null, "raman_active": true, "kinetic_energy": "S 71%, O 18%"}, {"frequency_cm-1": 278, "symmetry": "Au", "relative_intensity": 1, "raman_active": false, "kinetic_energy": "O 49%, S 43%", "motion": "stretches Sm–O"}, {"frequency_cm-1": 302, "symmetry": "Ag", "relative_intensity": null, "raman_active": true, "kinetic_energy": "S 62%, O 31%"}, {"frequency_cm-1": 306, "symmetry": "Au", "relative_intensity": 3, "raman_active": false, "kinetic_energy": "S 55%, O 34%"}, {"frequency_cm-1": 319, "symmetry": "Au", "relative_intensity": 2, "raman_active": false, "kinetic_energy": "S 55%, O 34%"}, {"frequency_cm-1": 321, "symmetry": "Ag", "relative_intensity": null, "raman_active": true, "kinetic_energy": "O 53%, S 37%"}, {"frequency_cm-1": 349, "symmetry": "Au", "relative_intensity": 8, "raman_active": false, "kinetic_energy": "O 71%, S 16%", "motion": "stretches Sm–O"}, {"frequency_cm-1": 359, "symmetry": "Ag", "relative_intensity": null, "raman_active": true, "kinetic_energy": "O 79%", "motion": "turns BO₃ groups"}, {"frequency_cm-1": 365, "symmetry": "Au", "relative_intensity": 5, "raman_active": false, "kinetic_energy": "O 90%", "motion": "turns BO₃ groups"}, {"frequency_cm-1": 394, "symmetry": "Ag", "relative_intensity": null, "raman_active": true, "kinetic_energy": "O 84%", "motion": "turns BO₃ groups"}, {"frequency_cm-1": 600, "symmetry": "Au", "relative_intensity": 5, "raman_active": false, "kinetic_energy": "O 92%", "motion": "bends BO₃ groups"}, {"frequency_cm-1": 601, "symmetry": "Ag", "relative_intensity": null, "raman_active": true, "kinetic_energy": "O 93%", "motion": "bends BO₃ groups"}, {"frequency_cm-1": 608, "symmetry": "Au", "relative_intensity": 4, "raman_active": false, "kinetic_energy": "O 91%", "motion": "bends BO₃ groups"}, {"frequency_cm-1": 617, "symmetry": "Ag", "relative_intensity": null, "raman_active": true, "kinetic_energy": "O 90%", "motion": "bends BO₃ groups"}, {"frequency_cm-1": 717, "symmetry": "Au", "relative_intensity": 18, "raman_active": false, "kinetic_energy": "B 78%, O 22%", "motion": "bends BO₃ groups"}, {"frequency_cm-1": 727, "symmetry": "Ag", "relative_intensity": null, "raman_active": true, "kinetic_energy": "B 73%, O 26%", "motion": "bends BO₃ groups"}, {"frequency_cm-1": 930, "symmetry": "Au", "relative_intensity": 0, "raman_active": false, "kinetic_energy": "O 99%", "motion": "stretches B–O symmetrically"}, {"frequency_cm-1": 931, "symmetry": "Ag", "relative_intensity": null, "raman_active": true, "kinetic_energy": "O 100%", "motion": "stretches B–O symmetrically"}, {"frequency_cm-1": 1229, "symmetry": "Au", "relative_intensity": 78, "raman_active": false, "kinetic_energy": "B 73%, O 27%", "motion": "stretches B–O antisymmetrically"}, {"frequency_cm-1": 1236, "symmetry": "Ag", "relative_intensity": null, "raman_active": true, "kinetic_energy": "B 74%, O 26%", "motion": "stretches B–O antisymmetrically"}, {"frequency_cm-1": 1294, "symmetry": "Ag", "relative_intensity": null, "raman_active": true, "kinetic_energy": "B 75%, O 25%", "motion": "stretches B–O antisymmetrically"}, {"frequency_cm-1": 1299, "symmetry": "Au", "relative_intensity": 100, "raman_active": false, "kinetic_energy": "B 74%, O 25%", "motion": "stretches B–O antisymmetrically"}]}, "structure": {"cell": {"a": 4.03, "b": 7.663, "c": 11.272, "alpha": 91.27, "beta": 91.21, "gamma": 90.53}, "sites": [["Sm", "2i", 0.2258, 0.2408, 0.0051], ["Sm", "2i", 0.2302, 0.6302, 0.677], ["Sm", "2i", 0.2636, 0.1397, 0.6481], ["B", "2i", 0.3912, 0.5587, 0.1483], ["O", "2i", 0.2657, 0.6261, 0.0451], ["O", "2i", 0.2787, 0.4017, 0.1892], ["O", "2i", 0.324, 0.365, 0.8027], ["S", "2i", 0.2372, 0.6261, 0.4172], ["S", "2i", 0.2524, 0.9402, 0.8606], ["S", "2i", 0.2535, 0.1159, 0.3949]], "relaxed_in": "r²SCAN", "starting_structure": "a calculated one from the Materials Project"}, "ground_state": {"method": "r²SCAN", "program": "our DFT code", "energy_above_hull_meV_per_atom": 0, "magnetic_order_without_4f_moments": "none"}, "notes_on_the_results": {"notes": ["The Born charges, as means over directions and each element's atoms, are 3.98 for Sm, 2.35 for B, −2.32 for O and −2.44 for S. A line's dipole needn't follow from the mean Born charges, since their principal values run from 0.80 to 3.38 for B, from −3.40 to −1.42 for O and from −3.06 to −1.65 for S."]}, "run_times": {"this_property": ["Our DFT code, r²SCAN DFPT Γ-point phonons, permittivity and Born charges with their ground state (20 atoms, 48 k-points, 240-point k-mesh for the field's response in a reduced basis): 20 min on 16 vCPUs (AMD EPYC)."]}}